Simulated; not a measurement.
{"material": "amorphous Sb₃₄P₁₄Te₅₂", "family": "infrared chalcogenide glasses", "design": {"base": "Te", "second": "P", "second_percent": 14, "third": "Sb", "third_percent": 34, "fourth": null, "fourth_percent": 0}, "nominal_atomic_percent": {"P": 14.0, "Sb": 34.0, "Te": 52.0}, "method": "A learned potential (a NEP) cooled 6 melts of about 100 atoms (starting temperature 1200 K) at 0.7 to 6.3 K/ps, under 0.3 GPa, and another, PET-MAD, annealed them. r²SCAN+rVV10 then relaxed each glass's atoms and volume at 0 K. The melts were cooled under a load, which was chosen to bring six trial glasses near their measured densities. So fast a quench leaves more disorder than a real glass has, and the composition may really crystallise or unmix. VASP then calculated the cells in r²SCAN+rVV10 at one k-point, without spin. A cell counts as relaxed if no force is over 0.15 eV/Å. A learned potential proposes how the ions follow a strain or a field, and directions in which it slides are pinned. That can leave one cell's modulus a fifth too high. The moduli are Voigt's averages, an upper bound. Neighbours are counted within 0.4 Å of the sum of their covalent radii but not across four-membered rings, and their means are over the atoms. The mean bond length averages each kind of bond's median. The formation energy is from the elements' crystals and molecules, whose runs had their own cutoff and k-meshes, with no correction. The electrons' responses are plain r²SCAN's. The spectrum is of independent electrons on a finer mesh, with the empty bands raised by HSE06's shift. Tauc's line is fitted where α is 100,000 to 400,000 per cm. The index is at 1550 nm, from that spectrum alone. The index leaves out the defects' absorption, below the Tauc gap or under 0.25 eV in r²SCAN. A nearly gapless cell's index can be a fifth from the others'.", "check_against_measurements": {"summary": "Against measurements on chalcogenide films and glasses, this method's mean error, and its root-mean-square error in a change, were: density 3% low and 4% (32 cases, and 1 with no value); Young's modulus 14% low and 20% (32 cases); index 7% high and 11% (18 cases); dielectric constant κ 4% high and 24% (8 cases, and 2 with no value); Tauc gap 22% low and 29% (27 cases). Over amorphous materials of all sorts, they were 1% high and 2% for 50 bond lengths, and 1% high and 13% for 53 coordination numbers. Between like materials the Tauc gap did no better than predicting no change. There were too few cases to judge dielectric constant κ. No formation energy or thermal conductivity was compared.", "properties": {"density": {"bar": "met", "least_change_taken_as_resolved": "10%"}, "Young's modulus": {"bar": "missed, with an error in a change of 20%, against a bar of 13% and 44% for predicting no change", "least_change_taken_as_resolved": "22%"}, "refractive index": {"bar": "missed, with an error in a change of 11%, against a bar of 3.5% and 22% for predicting no change", "least_change_taken_as_resolved": "13%"}, "mean bond length": {"bar": "missed, with an error in a change of 2.7% among films, against a bar of 2% and 22% for predicting no change", "least_change_taken_as_resolved": "4%"}, "mean coordination number": {"bar": "missed, with an error in a change of 13% (15% among films), against a bar of 10% and 69% for predicting no change", "least_change_taken_as_resolved": "17%"}}, "failed": {"Tauc gap, between like materials": "an error in a change of 29%, against a bar of 9% and 24% for predicting no change"}}, "remarks": ["Tauc's line is fitted to the cells' mean r²SCAN spectrum of independent electrons, raised by that much, where α is 100,000 to 400,000 cm⁻¹."], "density_g_per_cm3": {"mean": 5.559, "standard_error": 0.019, "cells": 6}, "youngs_modulus_gpa": {"mean": 21.202, "standard_error": 1.061, "cells": 6}, "refractive_index": {"mean": 4.937, "standard_error": 0.073, "cells": 4}, "static_dielectric_constant": {"mean": 43.884, "standard_error": 1.901, "cells": 3}, "tauc_gap_ev": {"mean": 0.675, "standard_error": 0.016, "cells": 4}, "mean_coordination": {"mean": 2.703, "standard_error": 0.027, "cells": 6}, "mean_bond_length_angstrom": {"mean": 2.794, "standard_error": 0.004, "cells": 6}, "formation_energy_ev_per_atom": {"mean": 0.034, "standard_error": 0.004, "cells": 6}, "reuss_lower_bound_on_youngs_modulus_gpa": 18.556, "neighbours": {"P": {"P": {"number": 2.429, "median_distance_angstrom": 2.23}, "Sb": {"number": 0.357, "median_distance_angstrom": 2.612}, "Te": {"number": 0.262, "median_distance_angstrom": 2.516}}, "Sb": {"P": {"number": 0.147, "median_distance_angstrom": 2.612}, "Sb": {"number": 0.245, "median_distance_angstrom": 2.973}, "Te": {"number": 2.926, "median_distance_angstrom": 2.9}}, "Te": {"P": {"number": 0.071, "median_distance_angstrom": 2.516}, "Sb": {"number": 1.913, "median_distance_angstrom": 2.9}, "Te": {"number": 0.224, "median_distance_angstrom": 2.823}}}, "spectrum": {"note": "Near and below the gap it includes the defect states that so fast a quench leaves.", "photon_energy_ev": [0.2, 0.7, 1.2, 1.7, 2.2, 2.7, 3.2, 3.7], "epsilon_2": [0.0, 0.918, 10.571, 18.915, 22.876, 21.832, 18.297, 14.414]}, "notes_on_the_results": {"remarks": ["3 of the 6 melts showed Bragg peaks at first, and ended amorphous only when cooled again, faster.", "Cell 1 gave no response to a field. Its Born charges missed their sum rule by over 0.1 e an atom, as a stalled run's can, and it is left out.", "HSE06's highest filled and lowest empty levels at Γ, which may be a defect's, lie 0.90, 0.96, 0.78, 0.76 eV apart in the cells. It puts the six levels on each side of the gap 0.28 eV further apart, on average, than r²SCAN does.", "The cells' own indices are 5.026, 4.742, 5.077, 4.904, and those cells' mean density is 5.539 g/cm³.", "These cells' mean spectrum absorbs at the index's wavelength (α is about 20,000 cm⁻¹), so that figure is the real part."]}, "run_times": ["melt and quench on a learned NEP in LAMMPS, and an anneal on PET-MAD-S 1.6, 6 runs (100 atoms): 796 to 1,068 s each on 4 vCPUs (AMD EPYC).", "r²SCAN+rVV10 relaxation in VASP, 6 runs (100 atoms): 800 to 2,171 s each on 16 vCPUs (AMD EPYC, Intel Xeon).", "r²SCAN response to a field in VASP, 4 runs (100 atoms): 1,385 to 7,873 s each on 16 vCPUs (AMD EPYC, Intel Xeon).", "r²SCAN+rVV10 elastic constants in VASP, 6 runs (100 atoms): 929 to 1,639 s each on 16 vCPUs (AMD EPYC, Intel Xeon).", "HSE06 levels in VASP, 4 runs (100 atoms): 223 to 250 s each on 16 vCPUs (AMD EPYC).", "r²SCAN optical spectrum in VASP, 4 runs (100 atoms): 510 to 893 s each on 16 vCPUs (AMD EPYC, Intel Xeon).", "r²SCAN+rVV10 force constants in VASP, 3 runs (100 atoms): 533 to 821 s each on 16 vCPUs (AMD EPYC, Intel Xeon)."]}